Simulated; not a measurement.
{"formula": "MnSiON", "space_group": "Pca2_1", "property": "magnetic moments under pressure", "method": {"name": "r²SCAN, from cells of slightly less and more volume with the shape and atoms relaxed, at 0 K", "program": "dft", "known_error": "In our tests of r²SCAN on three strongly magnetic metals, the net moment's fall with pressure was within 12% of the measured one in two of them, but three times too small in YFe₂, and in 29 crystals whose d ln m/d ln V was 1 or more, another meta-GGA found no magnetic order in half, and typically differed by a factor of two in the rest."}, "notes": ["The remaining notes are on the crystal's structure and ground state.", "r²SCAN can give a metal moments that are too large, or that the real one lacks, and can choose the wrong order."], "caution": "Some of these results are doubtful; see the notes after them.", "values": {"log_moment_slope_with_log_volume": 0.62, "hydrostatic_bulk_modulus_GPa": 77.3}, "structure": {"cell": {"a": 6.37, "b": 6.754, "c": 4.165}, "sites": [["Mn", "4a", 0.109, 0.1138, 0], ["Si", "4a", 0.0922, 0.6476, 0.0721], ["O", "4a", 0.0731, 0.4306, 0.876], ["N", "4a", 0.0645, 0.1445, 0.4826]], "relaxed_in": "r²SCAN", "starting_structure": "a calculated one from the Open Quantum Materials Database"}, "ground_state": {"method": "r²SCAN", "program": "dft", "energy_above_hull_meV_per_atom": 548, "magnetic_order": "antiferromagnetic"}, "notes_on_the_results": {"notes": ["With 2% less and more volume (steps of 0.02 in ln V), and the shape and atoms relaxed, in the same magnetic order, the pressure changes by +1.69 and −1.41 GPa, which is a bulk modulus of 77.3 GPa. Each 1% of volume changes a by 0.49%, b by 0.05% and c by 0.46%.", "The integral of the spin density's size, which is 1.09 μB per atom, changes by −1.25% when squeezed and by +1.25% when stretched, so d ln m/d ln V is 0.62.", "A small strain leads to a lower energy, so the structure may be unstable, and these results are for it with its symmetry kept.", "The remaining notes are on the crystal's structure and ground state.", "Started from a learned potential's guess instead, DFT relaxes the crystal into another form, with space group Pca2_1 and 13.12 Å³ per atom, which is 50 meV per atom lower, and which the energy above the hull doesn't count.", "The ground state's bands, in r²SCAN, touch or overlap only slightly, and that functional can close a real gap."]}, "run_times": {"this_property": ["r²SCAN relaxation in a fixed cell, 8 runs (32 atoms, 252 k-points, spin-polarised): from 63 s (2 steps) to 2.8 min (7 steps) on 16 vCPUs (AMD EPYC), summing to 14 min."]}}